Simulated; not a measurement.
{"formula": "SrPd2SnSi", "space_group": "P4/nmm", "property": "electron–phonon coupling and superconductivity", "method": {"name": "Harmonic phonons and their coupling to the electrons by linear response in PBEsol, with spin–orbit coupling, and then the isotropic Eliashberg equations, with an assumed μ* of 0.13, the conventional value (arXiv:cond-mat/9604124), which we take at the phonons' root mean square energy", "program": "dft", "known_error": "In our tests on 11 heavy superconductors it gave 0.4 to 3.4 times the measured transition temperatures, and typically 0.8 times."}, "notes": ["The mesh of phonons stands for a supercell 12 Å wide. The electrons' smearing of 0.4 eV, with which the phonons were calculated, can hide a weak charge-density wave. For the sums over the Fermi surface, the phonons and their coupling were interpolated onto a much denser mesh.", "Spin fluctuations are left out, and if they are strong here they would lower the transition, or remove it.", "Our own script gets the gap at 0 K, which is Δ and not 2Δ, from the isotropic transition by Mitrović's fit, the coherence length from that gap, and the penetration depth from λ and the plasma energy, as means over directions for a crystal without defects.", "It's in PBEsol since we don't run r²SCAN's linear response with spin–orbit coupling."], "caution": "Some of these results are doubtful; see the notes after them.", "values": {"electron_phonon_coupling_lambda": 0.59, "lambda_by_the_element_that_moves": {"Sr": 0.08, "Pd": 0.34, "Sn": 0.1, "Si": 0.08}, "three_lowest_branches_share_of_lambda_percent": 40, "most_strongly_coupled_share_of_the_zone_that_gives_half_of_lambda_percent": 38, "superconducting_temperature_K": 1.5, "superconducting_temperature_at_other_mu_star_K": {"0.10": 2.2, "0.16": 0.92}, "superconducting_temperature_anisotropic_K": 1.9, "superconducting_temperature_by_mcmillans_formula_K": 1.7, "superconducting_temperature_by_allen_and_dynes_formula_K": 1.7, "superconducting_gap_meV": 0.22, "gap_spread_percent": 100, "london_penetration_depth_nm": 53, "coherence_length_nm": 360, "sommerfeld_coefficient_with_phonon_enhancement_mJ_per_K2_per_mol_of_formula_units": 8.8, "states_of_both_spins_at_fermi_level_per_eV_per_atom": 0.47, "plasma_energy_eV": 4.7, "root_mean_square_fermi_speed_1e6_m_per_s": 0.6, "coupling_weighted_logarithmic_mean_phonon_energy_meV": 9.5, "coupling_weighted_root_mean_square_phonon_energy_meV": 14, "lambda_times_mean_square_phonon_energy_meV2": 120, "phonon_energy_below_which_half_of_lambda_lies_meV": 9.0, "highest_phonon_energy_meV": 40}, "structure": {"origin_choice": 2, "cell": {"a": 4.439, "c": 10.477}, "sites": [["Sr", "2c", 0.25, 0.25, 0.2358], ["Pd", "2a", 0.75, 0.25, 0], ["Pd", "2c", 0.25, 0.25, 0.6624], ["Sn", "2b", 0.75, 0.25, 0.5], ["Si", "2c", 0.25, 0.25, 0.893]], "relaxed_in": "r²SCAN", "starting_structure": "a guess, made by putting other elements into another crystal's structure, and relaxing or resizing it with learned potentials"}, "ground_state": {"method": "r²SCAN", "program": "dft", "energy_above_hull_meV_per_atom": 0, "magnetic_order": "none"}, "notes_on_the_results": {"notes": ["The values aren't for the structure given, but for the one to which it relaxes again in PBEsol without spin–orbit coupling, where its volume is 2.5% smaller.", "The anisotropic transition temperature is from equations that let the gap vary over the Fermi surface, and follow the density of states away from the Fermi level. At a quarter of that temperature, the middle 90% of the states at the Fermi level have gaps of 0.14 to 0.40 meV, a spread of 102% of their mean.", "With an eighth of the points on the mesh for the Fermi surface, λ comes out 2% higher, and the transition 0.1 K higher. The full mesh's density of states is within 3% of the converged one. The phonons' own mesh wasn't refined. At q = (0, 0, 0.5), q = (0.5, 0, 0.5) and q = (0.5, 0.5, 0.5) in the reciprocal axes of the cell that is given, where a distortion would double the primitive cell, the phonons are merely interpolated, so an instability there could be missed."]}, "run_times": {"this_property": ["PBEsol single point, 2 runs (10 atoms): 9 s (75 k-points) and 15 s (432 k-points) on 4 vCPUs (Intel Xeon).", "PBEsol relaxation (10 atoms, 196 k-points, 5 steps): 16 s on 4 vCPUs (Intel Xeon).", "PBEsol+SOC DFPT electron–phonon coupling with its ground state, Boltzmann resistivity and Eliashberg equations (10 atoms, 216 k-points, 8-point q-mesh, 4,096-point fine k- and q-mesh): 2.6 h on 60 vCPUs (Intel Xeon).", "Together these used 153 vCPU-hours."]}}